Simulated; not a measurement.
{"property": "adsorption energy", "adsorbate": "EtSH", "adsorbate_name": "ethanethiol", "adsorbate_formula": "C2H6S", "surface": "bare monoclinic HfO₂(001)", "series": ["Adsorption of ethyl compounds, EtX, on bare monoclinic HfO₂(001), changing the head group X", "Adsorption of EtSH on bare HfO₂, changing its form and face", "Adsorption of EtSH on monoclinic HfO₂(001), changing how the surface is ended"], "definition": "The energy of the slab with one adsorbate, less those of the relaxed clean slab and the free adsorbate, so that a negative one means binding. It has no zero-point, thermal or spin–orbit term.", "method": "Plane-wave PAW DFT, with a dipole correction and Gaussian smearing of 0.01 eV, extrapolated to none. r²SCAN+rVV10 relaxed the slabs at a cutoff of 570 eV with the Γ point. rev-vdW-DF2, RPBE-D3, HSE06-D3 and ωB97M-V are self-consistent single points on those structures, at 510 eV (570 for ωB97M-V). D3 is the dftd3 library's, with zero damping for RPBE and Becke–Johnson damping for HSE06. The free adsorbate is in a box, at Γ, relaxed from a conformer that the learned potential OrbMol chose. The DFT code's cutoffs are the middle of a smooth edge, and its single points have its search for lower electronic states. The slab's runs have no spin, and that with the adsorbate was tested for a magnetic state.", "slab": "The slab was cut from the bulk crystal, with 4 trilayers, of which the lowest is held. Its back is bare and relaxed. Its cell has 64 O and 32 Hf, and one adsorbate on one side, which is 0.95 per nm².", "search": "The learned potential PET-MAD with D3 proposed poses from 80 starts and 48 further moves, and a second search proposed other sites for a product. DFT took a few steps in 12 trials, and went on to relax 7. The search was for the whole molecule, and didn't look for its reactions, whose products may lie much lower. Starts were put in contact, so a barrier may lie between the gas and a structure here.", "known_errors": "Against 25 measured energies of small molecules on bare MgO, TiO₂ and ZnO, r²SCAN+rVV10 passed our check. It missed them by 0.12 eV on average (20% of their mean), always binding too strongly, and changes between like cases by 0.08 eV (23%). The other methods' errors in the energies were 9% in rev-vdW-DF2, 17% in RPBE-D3, 24% in HSE06-D3 and 19% in ωB97M-V. None of those adsorbates had S, so this case counts as unchecked. In 76 adsorptions of molecules on silicon and, less often, its oxide and nitride, mostly weak ones, the mean differences from our values corrected to CCSD(T) were 8% (0.05 eV) for r²SCAN+rVV10, 10% for rev-vdW-DF2, 12% for ωB97M-V, 15% for RPBE-D3 and 17% for HSE06-D3. In 70 random cases, two searches that were at least as thorough as this one differed by over 0.05 eV in five (by up to 1.2 eV, or about 50%), and in a sixth only one of them found a minimum with the molecule whole. So a lower structure is missed in a few per cent or more. In 25 cases, 1.3 to 2 times the area moved the energy by 0.02 eV on average (1%), and 0.19 at most. In 27 cases on nine crystalline faces, a slab half as thick again moved it by 0.01 eV on average (1%) and 0.08 at most, but on rutile TiO₂(110) the thickness moved it by up to 0.3 eV (12%).", "notes": ["The energies here count from a higher, metastable form."], "adsorption_energy_eV": {"r²SCAN+rVV10": -1.28, "rev-vdW-DF2": -1.11, "RPBE-D3": -1.0, "HSE06-D3": -1.34, "ωB97M-V": -1.23}, "agreement": "The 5 functionals agree on the sign. They span 0.34 eV, or 27% of r²SCAN+rVV10's value.", "lower_product_from_another_start": {"about": "So in r²SCAN+rVV10 the whole adsorbate is at best metastable. The barrier to this wasn't calculated and may be high, and other products may lie lower.", "binding": "It is split into C2H5S (bonded to the surface's Hf) and H (bonded to the surface's O). Within the adsorbate 1 S–H bond opened.", "energy_from_the_same_zero_eV": {"r²SCAN+rVV10": -1.99, "rev-vdW-DF2": -1.67, "RPBE-D3": -1.49, "HSE06-D3": -2.14, "ωB97M-V": -1.99}}, "log10_of_the_desorption_rate_per_s": {"about": "Only an estimate, which takes the binding energy for the barrier. Its prefactor of 1e16 per second is assumed, and could be off by two or three powers of ten. Each 0.1 eV of error in the energy is about another, and r²SCAN+rVV10 mostly binds too strongly, so the true rate is probably higher, and may lie outside the range. A reaction may come first.", "150 °C": {"r²SCAN+rVV10": 1, "range_over_the_functionals": [0, 4]}, "300 °C": {"r²SCAN+rVV10": 5, "range_over_the_functionals": [4, 7]}}, "in_r²SCAN+rVV10": {"geometry": {"about": "A bond here is a distance within 0.4 Å of the sum of two covalent radii, or 0.3 Å with H.", "binding": "Its S is bonded to 1 Hf of the surface. It donates 1 hydrogen bond.", "bonds_to_the_surface": {"adsorbate S (which had bonds to 1 C and 1 H) to surface Hf (which had bonds to 5 O)": {"ang": [2.72], "bond_index_ICOBI": [0.45]}}, "hydrogen_bonds_ang": [{"adsorbate S–H···O": 1.98}], "height_of_its_lowest_S_over_the_outermost_O_ang": 1.76, "its_most_changed_bonds_free_and_adsorbed_ang": {"S–H": [[1.343, 1.367]]}, "angles_free_and_adsorbed_deg": {"at its bonded S": [[96.6], [100.1]]}, "largest_move_in_the_slab_but_for_H_ang": {"O": 0.17}, "shortest_distance_to_its_periodic_images_ang": 7.32}, "parts_of_the_energy_eV": {"straining_the_slab": 0.19, "straining_the_adsorbate": 0.05, "joining_the_two_in_those_shapes": -1.52}, "rVV10's_term_within_the_whole_eV": -0.31, "bader_charges_e": {"net_on_the_adsorbate's_atoms": 0.07, "at_its_closest_bonds_before_and_after": {"adsorbate S (which had bonds to 1 C and 1 H)": [0.0, -0.18], "surface Hf (which had bonds to 5 O)": [2.65, 2.64]}}, "dipole_of_the_free_adsorbate_debye": 1.72, "shift_of_the_vacuum_level_on_adsorption_eV": -0.71, "other_relaxed_structures": [{"binding": "Its S is bonded to 2 Hf of the surface.", "closest_bonds": ["adsorbate S (which had bonds to 1 C and 1 H) to surface Hf (which had bonds to 5 O), 2.79 Å", "adsorbate S (which had bonds to 1 C and 1 H) to surface Hf (which had bonds to 6 O), 3.08 Å"], "energy_from_the_same_zero_eV": -1.24}], "structure": {"about": "In Å, from the slab's nearest atom, with z along the outward normal.", "cell_ang": [[10.179, 0.0, 0.0], [0.0, 10.368, 0.0], [0.0, 0.0, 31.0]], "adsorbate": ["C -1.43 1.97 3.07", "C -0.82 3.17 2.37", "S 0.78 2.75 1.60", "H -2.36 2.27 3.56", "H -1.67 1.19 2.35", "H -0.77 1.55 3.82", "H -1.47 3.56 1.59", "H -0.58 3.97 3.07", "H 0.53 1.46 1.21"], "nearest_atoms_of_the_slab": ["O 0.00 0.00 0.00", "O -2.36 2.65 -0.31", "Hf 1.21 3.89 -0.83", "O -0.01 5.28 -0.03", "O 2.89 2.65 -0.38", "Hf -1.15 1.30 -1.14", "O 0.44 2.39 -2.01", "Hf -3.90 3.93 -0.94", "Hf 1.23 -1.27 -0.93", "O 2.48 0.00 -1.69", "O -2.63 5.21 -1.68"]}}, "orbital_levels_from_the_vacuum_eV": {"about": "A thin slab's edges differ from a thick crystal's, and may be those of either face. An empty level within 1.2 eV of the vacuum is left out.", "r²SCAN+rVV10": {"clean_slab_over_the_whole_zone": {"highest_filled": -7.39, "lowest_empty": -3.16}, "free_adsorbate": {"highest_filled": -5.78}, "with_the_adsorbate_on_the_mesh": {"highest_filled": -6.69, "lowest_empty": -2.44, "shares_of_those_on_the_adsorbate": [0.01, 0.0]}}, "HSE06": {"clean_slab_over_the_whole_zone": {"highest_filled": -8.09, "lowest_empty": -2.76}, "free_adsorbate": {"highest_filled": -6.4}, "with_the_adsorbate_on_the_mesh": {"highest_filled": -7.39, "lowest_empty": -2.05, "shares_of_those_on_the_adsorbate": [0.12, 0.0]}}}, "runs_below": "They are those on the slab with its adsorbate, and any that ran out of memory. The references' had like inputs, and are left out with their warnings. The first steps were stopped after six on purpose, which the DFT code can call a failure.", "run_times": ["search for poses with the learned potential PET-MAD-S 1.6.0 and D3 (105 atoms): 1,337 s on 16 vCPUs (AMD EPYC).", "r²SCAN+rVV10 first steps from several poses in the DFT code, 4 runs (105 atoms): 235 to 552 s each on 8 vCPUs (AMD EPYC).", "r²SCAN+rVV10 relaxation, 6 runs (105 atoms): 90 to 221 s each on 8 vCPUs (AMD EPYC).", "relaxations with a learned potential, and not DFT (105 atoms): 40 s on one shared H100.", "r²SCAN+rVV10 single point, 3 runs (105 atoms): 275 to 375 s each on 8 vCPUs (AMD EPYC).", "rev-vdW-DF2 and RPBE single points, 2 runs (105 atoms): 48 to 57 s each on 8 vCPUs (AMD EPYC).", "HSE06 single point, 2 runs (105 atoms): 21 to 25 s each on one H200.", "ωB97M-V single point, 2 runs (105 atoms): 27 to 38 s each on one H200."]}